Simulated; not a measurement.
{"formula": "TiTaB3", "space_group": "Cmcm", "property": "plasma frequency and Fermi velocity", "method": {"name": "r²SCAN", "program": "The DFT code and BoltzTraP2 26.3.1", "known_error": "In our tests on 28 metals, its plasma frequencies missed the measured ones by 13% in the median and were mostly too high, most of all in the magnets Fe and FeSn, at 1.7 and 2.6 times the measured."}, "notes": ["BoltzTraP2 interpolated the bands from 927 irreducible k-points. The sums over the Fermi surface are at 300 K, without spin–orbit coupling. The plasma frequency is Drude's, unscreened. All electrons are taken to have one mean free path λ, which isn't calculated. Correlations that make electrons heavier are left out."], "values": {"plasma_frequency_eV": 4.03, "rms_fermi_velocity_1e5_m_per_s": 6.51, "resistivity_times_mean_free_path_1e-16_ohm_m2": 21.1, "lowest_plasma_frequency_eV": 3.71, "highest_plasma_frequency_eV": 4.43, "resistivity_times_mean_free_path_along_best_axis_1e-16_ohm_m2": 17.8, "resistivity_times_mean_free_path_along_worst_axis_1e-16_ohm_m2": 25.2}, "structure": {"cell": {"a": 3.259, "b": 19.193, "c": 3.077}, "sites": [["Ti", "4c", 0, 0.0681, 0.25], ["Ta", "4c", 0, 0.7974, 0.25], ["B", "4c", 0, 0.3868, 0.25], ["B", "4c", 0, 0.4774, 0.25], ["B", "4c", 0, 0.6626, 0.25]], "relaxed_in": "r²SCAN", "starting_structure": "a calculated one from the Alexandria database"}, "ground_state": {"method": "r²SCAN", "program": "dft", "energy_above_hull_meV_per_atom": 16, "magnetic_order": "none"}, "notes_on_the_results": {"notes": ["The plasma frequency is 4.43 eV along c, 3.92 along a and 3.71 along b, with a root mean square of 4.03. On their own k-mesh, these sums have 0.14 states per eV and atom at the Fermi level.", "The resistivity times λ is 17.8 × 10⁻¹⁶ Ω m² along c, 21.7 along a and 25.2 along b, with a harmonic mean of 21.1."]}, "run_times": {"this_property": ["r²SCAN single point with band energies, 5 runs (10 atoms, 528 k-points): from 7 s (bands at 320 k-points) to 12 s (bands at 927 k-points) on 16 vCPUs (AMD EPYC), summing to 45 s.", "BoltzTraP2, band interpolation and Boltzmann transport, 3 runs (10 atoms, 4 bands): from 8 s (144 irreducible k-points) to 10 s (927 irreducible k-points) on 4 vCPUs (Intel Xeon), summing to 26 s.", "Together these used 14 vCPU-minutes."]}}